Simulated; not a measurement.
{"series": "infrared bands: on several surfaces: B₂H₆ binds at X–H and loses H as H₂", "what_changes": "the surface", "about": "These values are gathered from the members' own records, and the series may have further members that aren't given here. A pair of members is compared in the methods that have both. The methods disagree on it if two put it in opposite orders, each by more than any stated margin, and it's otherwise too close to tell if one is within that margin. Signs are counted likewise. A percentage is null where the mean size is within the margin. Agreement between methods doesn't show that they're right.", "quantities": [{"quantity": "the harmonic wavenumber of the mean M–H stretch of MH₂, after the step, in cm⁻¹", "methods_and_checks": [{"for": ["Si(100)-(2×1), with one H on each dimer atom"], "about": "Plane-wave PAW DFT on slabs in VASP 6.6.1, with each method's force constants at its own minimum, for the atoms around the named group alone. In the quantity's name, M stands for an added group's central atom, A for one of the face's own atoms other than C, N, O or a chalcogen, and Hal for a halogen. A mean is over r²SCAN+rVV10's modes of that motion, by our code's assignment, whatever their phase or intensity, so neither it nor a highest mode need be where a member's band peaks. The other methods' modes are matched to those. Anharmonicity, which these values lack, lowers a stretch of H by about 4%, or more if it's hydrogen-bonded. Against 31 measured bands of groups on semiconductors, r²SCAN+rVV10's wavenumbers (with anharmonicity for stretches of H, and otherwise harmonic) are a median 0.6% off, or 12 cm⁻¹, with 12 too high. 30 are within 6%, and the worst is 7% off. Of 23 differences of 20 cm⁻¹ or more between like bands, 23 have the right sign, and their median error is 30%. That passed our marks, which were a median of 2.5%, nine in ten within 6%, four signs in five, and differences to 50%."}, {"for": ["β-Si₃N₄(0001) with 6.0 NH₂ and 6.0 NH per nm²"], "about": "Plane-wave PAW DFT on slabs in VASP 6.6.1, with each method's force constants at its own minimum, for the atoms around the named group alone. In the quantity's name, M stands for an added group's central atom, A for one of the face's own atoms other than C, N, O or a chalcogen, and Hal for a halogen. A mean is over r²SCAN+rVV10's modes of that motion, by our code's assignment, whatever their phase or intensity, so neither it nor a highest mode need be where a member's band peaks. The other methods' modes are matched to those. Anharmonicity, which these values lack, lowers a stretch of H by about 4%, or more if it's hydrogen-bonded. Against 27 measured bands of groups on oxides and nitrides, mostly as powders or films, r²SCAN+rVV10's wavenumbers (with anharmonicity for stretches of H, and otherwise harmonic) are a median 1.5% off, or 27 cm⁻¹, with 11 too high. 25 are within 6%, and the worst is 9% off. Of 24 differences of 20 cm⁻¹ or more between like bands, 19 have the right sign, and their median error is 60%. 2 more measured bands couldn't be matched with a calculated one. 1 hadn't finished, and couldn't turn the verdict. That missed our marks, which were a median of 2.5%, nine in ten within 6%, four signs in five, and differences to 50%."}], "members": [{"member": "Si(100)-(2×1), with one H on each dimer atom", "note": "Here it's the mean B–H stretch of BH₂ on B.", "r²SCAN+rVV10": 2626.0, "rev-vdW-DF2": 2568.0, "PBEsol": 2560.0}, {"member": "β-Si₃N₄(0001) with 6.0 NH₂ and 6.0 NH per nm²", "note": "Here it's the mean B–H stretch of BH₂ on B and N.", "r²SCAN+rVV10": 2551.0, "rev-vdW-DF2": 2497.0, "PBEsol": 2496.0}], "agreement": {"margin": 10.0, "all methods": {"on_each_member's_sign": {"agree": 2, "disagree": 0}, "on_each_pair's_order": {"agree": 1, "disagree": 0}}, "rev-vdW-DF2 against r²SCAN+rVV10": {"on_each_member's_sign": {"agree": 2, "disagree": 0}, "on_each_pair's_order": {"agree": 1, "disagree": 0}, "mean_difference": -56.0, "mean_absolute_difference_as_percent_of_the_mean_size": 2.2, "mean_absolute_difference_in_changes_between_members_as_percent_of_their_mean_size": 5.3}, "PBEsol against r²SCAN+rVV10": {"on_each_member's_sign": {"agree": 2, "disagree": 0}, "on_each_pair's_order": {"agree": 1, "disagree": 0}, "mean_difference": -60.5, "mean_absolute_difference_as_percent_of_the_mean_size": 2.3, "mean_absolute_difference_in_changes_between_members_as_percent_of_their_mean_size": 14.7}}}, {"quantity": "the harmonic wavenumber of the mean scissor of MH₂, after the step, in cm⁻¹", "methods_and_checks": [{"for": ["Si(100)-(2×1), with one H on each dimer atom"], "about": "Plane-wave PAW DFT on slabs in VASP 6.6.1, with each method's force constants at its own minimum, for the atoms around the named group alone. In the quantity's name, M stands for an added group's central atom, A for one of the face's own atoms other than C, N, O or a chalcogen, and Hal for a halogen. A mean is over r²SCAN+rVV10's modes of that motion, by our code's assignment, whatever their phase or intensity, so neither it nor a highest mode need be where a member's band peaks. The other methods' modes are matched to those. Anharmonicity, which these values lack, lowers a stretch of H by about 4%, or more if it's hydrogen-bonded. Against 31 measured bands of groups on semiconductors, r²SCAN+rVV10's wavenumbers (with anharmonicity for stretches of H, and otherwise harmonic) are a median 0.6% off, or 12 cm⁻¹, with 12 too high. 30 are within 6%, and the worst is 7% off. Of 23 differences of 20 cm⁻¹ or more between like bands, 23 have the right sign, and their median error is 30%. That passed our marks, which were a median of 2.5%, nine in ten within 6%, four signs in five, and differences to 50%."}, {"for": ["β-Si₃N₄(0001) with 6.0 NH₂ and 6.0 NH per nm²"], "about": "Plane-wave PAW DFT on slabs in VASP 6.6.1, with each method's force constants at its own minimum, for the atoms around the named group alone. In the quantity's name, M stands for an added group's central atom, A for one of the face's own atoms other than C, N, O or a chalcogen, and Hal for a halogen. A mean is over r²SCAN+rVV10's modes of that motion, by our code's assignment, whatever their phase or intensity, so neither it nor a highest mode need be where a member's band peaks. The other methods' modes are matched to those. Anharmonicity, which these values lack, lowers a stretch of H by about 4%, or more if it's hydrogen-bonded. Against 27 measured bands of groups on oxides and nitrides, mostly as powders or films, r²SCAN+rVV10's wavenumbers (with anharmonicity for stretches of H, and otherwise harmonic) are a median 1.5% off, or 27 cm⁻¹, with 11 too high. 25 are within 6%, and the worst is 9% off. Of 24 differences of 20 cm⁻¹ or more between like bands, 19 have the right sign, and their median error is 60%. 2 more measured bands couldn't be matched with a calculated one. 1 hadn't finished, and couldn't turn the verdict. That missed our marks, which were a median of 2.5%, nine in ten within 6%, four signs in five, and differences to 50%."}], "members": [{"member": "Si(100)-(2×1), with one H on each dimer atom", "note": "Here it's the mean scissor of BH₂ on B.", "r²SCAN+rVV10": 1168.0, "rev-vdW-DF2": 1137.0, "PBEsol": 1111.0}, {"member": "β-Si₃N₄(0001) with 6.0 NH₂ and 6.0 NH per nm²", "note": "Here it's the mean scissor of BH₂ on B and N.", "r²SCAN+rVV10": 1193.0, "rev-vdW-DF2": 1162.0, "PBEsol": 1140.0}], "agreement": {"margin": 10.0, "all methods": {"on_each_member's_sign": {"agree": 2, "disagree": 0}, "on_each_pair's_order": {"agree": 1, "disagree": 0}}, "rev-vdW-DF2 against r²SCAN+rVV10": {"on_each_member's_sign": {"agree": 2, "disagree": 0}, "on_each_pair's_order": {"agree": 1, "disagree": 0}, "mean_difference": -31.0, "mean_absolute_difference_as_percent_of_the_mean_size": 2.6, "mean_absolute_difference_in_changes_between_members_as_percent_of_their_mean_size": 0.0}, "PBEsol against r²SCAN+rVV10": {"on_each_member's_sign": {"agree": 2, "disagree": 0}, "on_each_pair's_order": {"agree": 1, "disagree": 0}, "mean_difference": -55.0, "mean_absolute_difference_as_percent_of_the_mean_size": 4.7, "mean_absolute_difference_in_changes_between_members_as_percent_of_their_mean_size": 16.0}}}]}